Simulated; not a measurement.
{"formula": "Fe2Rh5Pd", "space_group": "I4/mmm", "property": "magnetocrystalline anisotropy and orbital moments", "method": {"name": "r²SCAN with spin–orbit coupling, in the projected form, by second variation, summed by tetrahedra, without the spins' canting", "program": "dft", "known_error": "On 20 ferromagnetic metals in our tests, given their measured structures and orders, it had the measured easy direction for 16 and the anisotropy constant within a factor of two for 10, but another order can reverse its sign. r²SCAN has no unique form for spins that can tilt. On 60 random magnets with small cells, in the DFT code but with smearing, older PAW data and coarser k-meshes, the spin–orbit part in its multicollinear form, which we trust less, differed from the projected form's by a median of 21%, and had the other sign for 6."}, "notes": ["The anisotropy field is 2K/M, the magnetic hardness is √(K/μ₀M²), and the bound on the energy product is for a coercivity as large as that field.", "The anisotropy is for 0 K, and includes the dipolar energy. We haven't tested the orbital moments against measurements.", "An element's sites are numbered as they come in the structure.", "The remaining notes are on the crystal's structure and ground state.", "r²SCAN puts the magnetic metals Cr, Fe and Co too low in energy beside many of their compounds, so one that has been made can seem unstable, most of all where that element is among its competing phases.", "r²SCAN can give a metal moments that are too large, or that the real one lacks, and can choose the wrong order."], "caution": "Some of these results are doubtful; see the notes after them.", "values": {"anisotropy_constant_MJ_per_m3": 0.097, "anisotropy_energy_meV_per_magnetic_atom": 0.033, "easy_axis": "c", "direction_is_clear_of_the_k_point_error": true, "anisotropy_field_T": 0.26, "magnetic_hardness_parameter": 0.38, "bound_on_the_energy_product_kJ_per_m3": 140, "spin_magnetisation_T": 0.93, "orbital_moments_μB": {"spins along c": {"Fe": 0.056, "Rh1": 0.009, "Rh2": 0.024, "Pd": 0.014}, "spins along a": {"Fe": 0.059, "Rh1": 0.012, "Rh2": 0.023, "Pd": 0.012}}}, "structure": {"cell": {"a": 5.373, "c": 7.555}, "sites": [["Fe", "4c", 0, 0.5, 0], ["Rh", "2a", 0, 0, 0], ["Rh", "8f", 0.25, 0.25, 0.25], ["Pd", "2b", 0, 0, 0.5]], "relaxed_in": "r²SCAN", "starting_structure": "a calculated one from the Alexandria database"}, "ground_state": {"method": "r²SCAN", "program": "dft", "energy_above_hull_meV_per_atom": 41, "magnetic_order": "ferromagnetic"}, "notes_on_the_results": {"notes": ["Spin–orbit coupling is added to the collinear state by second variation. In r²SCAN the spin moments within atomic spheres are Fe 3.42, Rh1 0.33, Rh2 0.43, Pd 0.18 μB. The magnetic atoms are taken to be those of Fe.", "The easy axis is c. Spins at right angles to it, along a, cost 0.0331 meV per magnetic atom more, so K = 0.097 MJ/m³, to within about 0.046 from the k-points and how they are summed.", "In meV per magnetic atom, the energy along a less that along c is made of +0.0204 from spin–orbit coupling in second variation with smearing, +0.0052 from removing the smearing and +0.0076 from the dipolar fields between the atoms (without a sample's shape). Half the change in each element's spin–orbit energy is Fe −0.0860, Rh +0.1587, Pd −0.0627. That splits what two elements cause together equally between them, and would add up to the first part if second order were exact.", "Orbital moments are means over a site's atoms, projected on orthogonalised (Löwdin) atomic orbitals, in second variation, and positive where parallel to the atom's spin.", "The elements' parts nearly cancel, so second variation may be far off a self-consistent result.", "The dipolar part is summed over the spin density of the run without spin–orbit coupling. It leaves out each atom's field on itself, taking an atom to be all the points that lie nearest to it. With touching spheres as the atoms, it would be +0.0074 meV per magnetic atom, in place of +0.0076.", "In its projected form, r²SCAN sees the spin density only along the direction that is being tested, so a tilt of the spins away from that direction has no exchange field. Symmetry lets the spins cant when they lie along some of these directions. The projected form leaves out the energy of that canting, which can exceed the whole anisotropy, and reverse its sign.", "By the DFT code's own check, second variation's spin–orbit part may be off even in sign, through terms of higher order in the coupling or too coarse a k-mesh.", "The finest k-mesh has 9,261 points. The directions' energies are summed on it by tetrahedra, which have no smearing but converge more slowly with the k-mesh. The density, the spin and orbital moments and the elements' shares have a Gaussian smearing of 0.1 eV. The PAW data and the cutoff, of 561 eV, are the defaults of the DFT code."]}, "run_times": {"this_property": ["r²SCAN single point (8 atoms, 7×7×7 k-mesh, spin-polarised): 10 s on 4 vCPUs (AMD EPYC).", "NumPy and SciPy, dipolar sum over the spin density: 2 s on 4 vCPUs (AMD EPYC).", "r²SCAN single point with force-theorem magnetic anisotropy, continued from the converged state, 2 runs (8 atoms, 7×7×7 k-mesh, spin-polarised): 1.8 min (14×14×14 k-mesh for the non-self-consistent bands) and 3.5 min (21×21×21 k-mesh for the non-self-consistent bands) on 4 vCPUs (AMD EPYC).", "Together these used 22 vCPU-minutes."]}}